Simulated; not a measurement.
{"material": "amorphous Ga₀.₆Si₀.₄O₁.₇ on GaN", "family": "amorphous insulators on GaN and silicon carbide", "design": {"channel": "GaN", "host": "Ga", "guest": "Si", "share": 0.4, "nitrogen": 0}, "what": "one cell of amorphous Ga₀.₆Si₀.₄O₁.₇", "formula": "Ga26O73Si17", "method": "Quenched from the melt with the learned potential PET-MAD, which also gave the vibrations, and relaxed with its cell in r²SCAN (our DFT code). The gap with vibrations is from one snapshot, so its difference from the gap at rest is noisy. A gap is at Γ. It passes over one filled level for every 20 anions, and up to as many empty ones that are spread over fewer than ten atoms. The optical permittivity is from r²SCAN in VASP.", "check_against_measurements": {"summary": "Barriers for holes were compared with 18 photoemission values from three groups, mostly of simple oxides on GaN. A change of insulator within one group's values was 0.63 eV off, against 1.03 eV for predicting no change, but among the metal oxides alone it was hardly better than predicting no change. Barriers for electrons failed the same check (1.6 eV off, no better than no change), and oxynitrides, the interface's own dipole and the other properties are unchecked.", "properties": {"barrier for holes": {"bar": "missed, with an error in a change of 0.63 eV, where 0.5 was allowed and predicting no change gives 1.03", "least_change_taken_as_resolved": "0.65 eV"}}, "failed": {"barrier for electrons": "an error in a change of 1.63 eV, against a bar of 0.50 and 1.60 for predicting no change"}}, "known_limit": "Against 12 measured cases on GaN and SiC, ten of this method's conduction edges were within about 0.8 eV, as often high as low. MgO's was about 3 eV too low, and that of an oxide of Al and Ti 1.5 eV too high. So a change in the barrier for electrons between insulators was no better than predicting none.", "caveats": ["By our own rule, a cell is partly crystallised if its cations' strongest Bragg peak is over half a perfect crystal's. Glassy ones have 0.15 to 0.4 of it, and some lie between.", "The hybrid's gaps of these glasses can miss those of real films by about 2 eV either way. Silica's is 9.9 eV against a measured 8.9 (Afanas'ev and Stesmans, 2000), and MgO's barriers on GaN are 2.3 eV for holes and 0.1 for electrons, against a measured 1.2 and 2.8 (Supardan and colleagues, 2019)."], "quench_ps": 13.8, "partly_crystallised": false, "density_g_cm3": 3.569, "optical_permittivity_zz": 2.665, "gap_ev": {"r2scan": 3.555, "hse06": 4.744, "dielectric_dependent_pbe0": 6.806, "dielectric_dependent_pbe0_with_vibrations": 6.371}, "cations": {"Ga": {"anions_around": 4.231, "median_bond_angstrom": 1.865}, "Si": {"anions_around": 4.0, "median_bond_angstrom": 1.619}}, "largest_force_left_ev_angstrom": 0.049, "structure_from_learned_potential": {"lattice_angstrom": [[11.767, 0.0, 0.0], [0.0, 11.767, 0.0], [0.0, 0.0, 11.767]], "sites_fractional": [["O", 0.3664, 0.659, 0.368], ["O", 0.9375, 0.6577, 0.5659], ["O", 0.6547, 0.6644, 0.9947], ["O", 0.6928, 0.5496, 0.6274], ["Ga", 0.743, 0.4142, 0.5287], ["O", 0.4972, 0.3456, 0.8528], ["O", 0.406, 0.9822, 0.9547], ["Ga", 0.1908, 0.9894, 0.2351], ["Si", 0.9868, 0.3855, 0.7315], ["Ga", 0.7227, 0.0659, 0.2735], ["O", 0.4255, 0.3141, 0.2602], ["Ga", 0.5969, 0.1944, 0.598], ["Ga", 0.1914, 0.2292, 0.339], ["O", 0.8309, 0.3534, 0.0601], ["Ga", 0.9442, 0.0881, 0.141], ["O", 0.202, 0.5106, 0.264], ["Ga", 0.5872, 0.6615, 0.6645], ["Si", 0.8121, 0.3353, 0.9185], ["Ga", 0.3542, 0.8343, 0.8997], ["Ga", 0.1248, 0.6372, 0.7627], ["O", 0.042, 0.229, 0.3782], ["O", 0.9349, 0.0205, 0.9964], ["O", 0.1626, 0.0442, 0.9612], ["O", 0.855, 0.2886, 0.4773], ["Ga", 0.3911, 0.3283, 0.5131], ["Si", 0.773, 0.8177, 0.7433], ["O", 0.3631, 0.3492, 0.0441], ["O", 0.2416, 0.7986, 0.994], ["O", 0.7438, 0.5949, 0.1926], ["O", 0.3118, 0.9724, 0.1531], ["O", 0.1501, 0.0244, 0.5994], ["Ga", 0.0428, 0.8123, 0.2869], ["O", 0.8961, 0.3644, 0.271], ["Si", 0.4852, 0.3878, 0.9927], ["Si", 0.4227, 0.2576, 0.7638], ["O", 0.0903, 0.7835, 0.6813], ["Si", 0.466, 0.5965, 0.4357], ["Si", 0.1159, 0.7494, 0.9945], ["O", 0.6497, 0.3395, 0.6363], ["O", 0.0276, 0.8505, 0.9423], ["O", 0.0024, 0.6624, 0.3139], ["O", 0.2514, 0.3289, 0.4426], ["O", 0.5347, 0.9613, 0.1397], ["O", 0.2267, 0.5796, 0.5333], ["O", 0.8764, 0.4322, 0.6536], ["Ga", 0.9564, 0.5785, 0.4355], ["Si", 0.3629, 0.2609, 0.1511], ["O", 0.0192, 0.4633, 0.1121], ["O", 0.1892, 0.0701, 0.3703], ["O", 0.5924, 0.625, 0.4044], ["O", 0.6428, 0.1966, 0.2382], ["O", 0.2395, 0.2174, 0.1942], ["Si", 0.541, 0.6301, 0.9259], ["Ga", 0.3272, 0.8068, 0.3783], ["O", 0.5589, 0.575, 0.7954], ["O", 0.278, 0.6702, 0.7307], ["Si", 0.8379, 0.1455, 0.487], ["O", 0.4165, 0.4683, 0.441], ["O", 0.4526, 0.8792, 0.3356], ["O", 0.7221, 0.1217, 0.5516], ["O", 0.4492, 0.6446, 0.5755], ["Ga", 0.6988, 0.226, 0.0826], ["Ga", 0.083, 0.575, 0.1952], ["O", 0.7437, 0.2167, 0.9286], ["Ga", 0.6974, 0.5394, 0.3255], ["O", 0.5066, 0.1601, 0.7156], ["O", 0.5887, 0.3384, 0.064], ["O", 0.0321, 0.4435, 0.4364], ["O", 0.5039, 0.2271, 0.4704], ["O", 0.4311, 0.1529, 0.0947], ["O", 0.9344, 0.3398, 0.8531], ["O", 0.6447, 0.7968, 0.6925], ["O", 0.8126, 0.5225, 0.4312], ["O", 0.8478, 0.8795, 0.6452], ["Ga", 0.8512, 0.8799, 0.9835], ["Ga", 0.2424, 0.4893, 0.4063], ["Ga", 0.9669, 0.8107, 0.5833], ["Si", 0.3062, 0.6694, 0.5976], ["O", 0.8332, 0.6955, 0.777], ["O", 0.8471, 0.0936, 0.362], ["Ga", 0.6259, 0.4305, 0.7637], ["Si", 0.946, 0.3531, 0.141], ["O", 0.2916, 0.8025, 0.5458], ["Ga", 0.2908, 0.0598, 0.8747], ["O", 0.4804, 0.5253, 0.9902], ["Ga", 0.5585, 0.2881, 0.3291], ["O", 0.2925, 0.9264, 0.7812], ["O", 0.0041, 0.2284, 0.1298], ["O", 0.1963, 0.8439, 0.3069], ["Ga", 0.068, 0.0237, 0.4596], ["Si", 0.5595, 0.8789, 0.2505], ["O", 0.0986, 0.6431, 0.913], ["Ga", 0.8442, 0.5847, 0.6749], ["O", 0.0327, 0.9677, 0.2128], ["O", 0.9519, 0.0942, 0.5498], ["O", 0.3857, 0.3445, 0.6642], ["O", 0.3163, 0.2002, 0.827], ["O", 0.596, 0.7592, 0.1921], ["O", 0.7692, 0.8916, 0.8586], ["O", 0.6653, 0.9342, 0.3167], ["Si", 0.0461, 0.9911, 0.9174], ["O", 0.0203, 0.0236, 0.789], ["O", 0.0778, 0.7207, 0.1259], ["O", 0.8051, 0.7952, 0.1006], ["Ga", 0.0444, 0.1245, 0.6784], ["Si", 0.7008, 0.7037, 0.1198], ["Ga", 0.2057, 0.889, 0.6582], ["O", 0.7376, 0.4375, 0.8659], ["O", 0.4704, 0.7417, 0.8991], ["O", 0.65, 0.399, 0.3873], ["Si", 0.4211, 0.0172, 0.09], ["O", 0.0512, 0.2761, 0.6779], ["O", 0.0102, 0.8767, 0.442], ["O", 0.0628, 0.499, 0.7346], ["O", 0.7878, 0.0906, 0.1335], ["Si", 0.9595, 0.3359, 0.3899]]}, "structure_after_r2scan": {"lattice_angstrom": [[12.04, -0.018, -0.07], [-0.018, 11.473, 0.266], [-0.07, 0.266, 11.656]], "sites_fractional": [["O", 0.3611, 0.6564, 0.3621], ["O", 0.9312, 0.6621, 0.5633], ["O", 0.6582, 0.6745, 0.9822], ["O", 0.6899, 0.5512, 0.6248], ["Ga", 0.7429, 0.4089, 0.5305], ["O", 0.5004, 0.3498, 0.8555], ["O", 0.3995, 0.982, 0.9562], ["Ga", 0.1912, 0.9945, 0.2282], ["Si", 0.9828, 0.3882, 0.7317], ["Ga", 0.7286, 0.0554, 0.279], ["O", 0.4267, 0.3025, 0.266], ["Ga", 0.5963, 0.1857, 0.6122], ["Ga", 0.1921, 0.2361, 0.3362], ["O", 0.8298, 0.3523, 0.0614], ["Ga", 0.9448, 0.0866, 0.1336], ["O", 0.1913, 0.4909, 0.2729], ["Ga", 0.589, 0.6692, 0.6532], ["Si", 0.8116, 0.3366, 0.9188], ["Ga", 0.3522, 0.8346, 0.8932], ["Ga", 0.1281, 0.639, 0.7607], ["O", 0.0441, 0.2187, 0.3908], ["O", 0.935, 0.0244, 0.9882], ["O", 0.1604, 0.0456, 0.9682], ["O", 0.8503, 0.2789, 0.4848], ["Ga", 0.3944, 0.3171, 0.5128], ["Si", 0.7723, 0.8241, 0.7346], ["O", 0.3692, 0.3606, 0.0466], ["O", 0.2418, 0.797, 0.9874], ["O", 0.7374, 0.589, 0.1864], ["O", 0.3176, 0.9659, 0.1629], ["O", 0.1529, 0.0402, 0.5907], ["Ga", 0.0457, 0.818, 0.2977], ["O", 0.8934, 0.3491, 0.2752], ["Si", 0.49, 0.3925, 0.994], ["Si", 0.426, 0.2596, 0.7705], ["O", 0.0938, 0.7873, 0.6742], ["Si", 0.4637, 0.5974, 0.4327], ["Si", 0.1194, 0.7443, 0.9936], ["O", 0.6513, 0.3343, 0.6417], ["O", 0.0277, 0.8477, 0.9469], ["O", 0.0056, 0.6636, 0.3189], ["O", 0.254, 0.323, 0.4484], ["O", 0.5348, 0.9648, 0.1402], ["O", 0.2321, 0.5795, 0.5358], ["O", 0.8719, 0.4324, 0.6526], ["Ga", 0.9494, 0.5755, 0.439], ["Si", 0.3626, 0.2632, 0.1519], ["O", 0.0094, 0.4692, 0.1188], ["O", 0.1912, 0.0722, 0.3627], ["O", 0.5873, 0.6257, 0.3997], ["O", 0.6442, 0.1867, 0.2429], ["O", 0.2378, 0.2267, 0.1898], ["Si", 0.5452, 0.6391, 0.9166], ["Ga", 0.3292, 0.8113, 0.3716], ["O", 0.5599, 0.5815, 0.789], ["O", 0.2799, 0.6713, 0.7318], ["Si", 0.8308, 0.132, 0.5031], ["O", 0.4184, 0.4646, 0.4406], ["O", 0.4634, 0.8685, 0.3389], ["O", 0.718, 0.1102, 0.569], ["O", 0.4485, 0.6482, 0.5705], ["Ga", 0.6989, 0.2246, 0.086], ["Ga", 0.0816, 0.5732, 0.203], ["O", 0.741, 0.2171, 0.931], ["Ga", 0.6908, 0.539, 0.3244], ["O", 0.5054, 0.1554, 0.731], ["O", 0.5903, 0.3384, 0.0682], ["O", 0.0198, 0.4357, 0.4432], ["O", 0.5071, 0.216, 0.4785], ["O", 0.4231, 0.1548, 0.0917], ["O", 0.9318, 0.3387, 0.8555], ["O", 0.6465, 0.8067, 0.6814], ["O", 0.8064, 0.5241, 0.4294], ["O", 0.848, 0.884, 0.6342], ["Ga", 0.8499, 0.8825, 0.9753], ["Ga", 0.2529, 0.4913, 0.4105], ["Ga", 0.968, 0.8168, 0.5804], ["Si", 0.3089, 0.6724, 0.5979], ["O", 0.8266, 0.6973, 0.7757], ["O", 0.8415, 0.0814, 0.3784], ["Ga", 0.6278, 0.4346, 0.7608], ["Si", 0.9422, 0.3522, 0.1442], ["O", 0.2942, 0.8093, 0.5419], ["Ga", 0.2837, 0.0627, 0.8774], ["O", 0.4889, 0.5331, 0.9896], ["Ga", 0.5606, 0.2767, 0.3325], ["O", 0.2874, 0.9348, 0.7768], ["O", 0.006, 0.2293, 0.1309], ["O", 0.1965, 0.8433, 0.3065], ["Ga", 0.0632, 0.0461, 0.4521], ["Si", 0.5632, 0.8713, 0.2479], ["O", 0.1017, 0.6389, 0.9116], ["Ga", 0.839, 0.5874, 0.6742], ["O", 0.036, 0.9685, 0.2073], ["O", 0.948, 0.0887, 0.5619], ["O", 0.3951, 0.3467, 0.6625], ["O", 0.3178, 0.2082, 0.8342], ["O", 0.5926, 0.754, 0.181], ["O", 0.7719, 0.9013, 0.8471], ["O", 0.6728, 0.9155, 0.3126], ["Si", 0.0485, 0.9897, 0.9197], ["O", 0.0328, 0.0172, 0.7865], ["O", 0.0879, 0.7165, 0.1267], ["O", 0.8014, 0.7987, 0.0969], ["Ga", 0.0491, 0.1275, 0.6764], ["Si", 0.6988, 0.7045, 0.1117], ["Ga", 0.2064, 0.898, 0.649], ["O", 0.7406, 0.4435, 0.8615], ["O", 0.4733, 0.7521, 0.8867], ["O", 0.6486, 0.3924, 0.3884], ["Si", 0.4193, 0.0157, 0.0906], ["O", 0.0491, 0.2814, 0.6796], ["O", 0.0142, 0.8893, 0.4406], ["O", 0.0541, 0.5064, 0.7307], ["O", 0.7932, 0.0895, 0.1387], ["Si", 0.9542, 0.3246, 0.398]]}, "run_times": ["r²SCAN and HSE06 on the channel's crystal in our DFT code (4 atoms): 11 s on 16 vCPUs (Intel Xeon).", "melt, quench and vibrations of the glass with PET-MAD, 6 runs (116 atoms): 2,761 to 3,453 s each on 4 vCPUs (AMD EPYC).", "r²SCAN relaxation of the glass in our DFT code, 6 runs (116 atoms): 217 to 787 s each on 16 vCPUs (AMD EPYC, Intel Xeon).", "levels of the glass in our DFT code, once with HSE06 and twice with dielectric-dependent PBE0, 6 runs (116 atoms): 516 to 884 s each on 16 vCPUs (AMD EPYC, Intel Xeon).", "melt and quench of the insulator on the channel with PET-MAD, 10 runs (304 atoms): 851 to 1,774 s each on 16 vCPUs (AMD EPYC, Intel Xeon).", "r²SCAN relaxation of the stack in our DFT code, 10 runs (394 atoms): 406 to 622 s each on 16 vCPUs (AMD EPYC, Intel Xeon)."]}